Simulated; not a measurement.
{"formula": "TbErCF2", "space_group": "P3m1", "property": "refractive index and optical absorption", "method": {"name": "r²SCAN by independent particles, moved to HSE06's gap, without excitons, local fields, phonons or spin–orbit coupling", "program": "our DFT code", "known_error": "We have no test with 4f electrons held in the core, and in our tests on 54 other crystals with direct gaps over 1.2 eV, it missed the refractive index measured below the gap by 3% on average."}, "notes": ["The 4f electrons of Tb and Er are held in the core, so every transition from or to them is missing, and the real crystal can absorb light below these onsets.", "The onsets share the error of HSE06's gap. In our tests on six semiconductors with 4f electrons in the core, HSE06's gap was narrower than the measured one, mostly an edge of absorption, by 0.35 eV on average and by up to 0.6.", "The remaining notes are on the crystal's structure and ground state.", "Tb and Er are calculated as trivalent, with their 4f electrons held in the core, so those moments and levels are left out. Their PAW files are pslibrary's, regenerated with an added f projector that was set by agreement with VASP.", "Tb's filled 4f level can really lie above the anions' bands, and narrow the gap greatly.", "The gap in r²SCAN is typically 20 to 30% too narrow, by our tests."], "caution": "Some of these results are doubtful; see the notes after them.", "structure": {"cell": {"a": 3.648, "c": 6.271}, "sites": [["Tb", "1a", 0, 0, 0], ["Er", "1b", "1/3", "2/3", 0.4294], ["C", "1c", "2/3", "1/3", 0.2158], ["F", "1a", 0, 0, 0.5939], ["F", "1b", "1/3", "2/3", 0.8182]], "relaxed_in": "r²SCAN", "starting_structure": "a calculated one from the Open Quantum Materials Database"}, "values": {"refractive_index_at_long_wavelengths": 2.49, "electronic_permittivity": 6.18, "refractive_index_at_589_nm": 3.22, "refractive_index_at_589_nm_by_polarisation": {"across c": 3.52, "along c": 2.53}, "birefringence_at_long_wavelengths": 0.255, "birefringence_at_589_nm": 0.992, "abbe_number": null, "onset_of_direct_absorption_at_1_per_μm_eV": 2.1, "onset_above_band_gap_eV": 0.18, "onset_of_direct_absorption_at_10_per_μm_eV": 2.23, "direct_absorption_at_589_nm_per_μm": 3.7, "efficiency_of_an_ideal_solar_cell_0.5_μm_thick_by_direct_absorption_percent": 18.5}, "ground_state": {"method": "r²SCAN", "program": "our DFT code", "energy_above_hull_meV_per_atom": 2, "magnetic_order_without_4f_moments": "none"}, "notes_on_the_results": {"notes": ["Every transition is moved up by 0.55 eV, which makes the least direct gap 2.10 eV, as in HSE06. The band gap in HSE06 is 1.91 eV, and without phonons nothing is absorbed between the two.", "The transition across r²SCAN's least direct gap, at M, is allowed: its Kane energy 2|p|²/m is 1.22 eV, as a mean over polarisations (1.8 across c and 0.00 along c).", "Some polarisation reaches 1 per μm at 2.10 eV, and at 2.34 eV all of them do, a spread of 0.24 eV. By axis, it is first reached at 2.10 eV across c and 2.34 eV along c.", "Up to 9 eV, the mean ε₂, smoothed by 0.1 eV, has peaks of 5.2 at 2.7 eV, 5.8 at 4.0 eV, 4.0 at 5.3 eV and 7.2 at 8.0 eV.", "Light of 589 nm lies above the direct gap, so the index there is the real part of a complex one, which we haven't tested and which can change fast with the wavelength. The mean index rises by 0.1432 from 656 to 486 nm, for an Abbe number of 15.5, which doesn't count, since the crystal absorbs at or near those wavelengths.", "Sunlight (AM1.5G) offers 16.7 mA/cm² above the band gap of 1.91 eV, of which a film 500 nm thick on a mirror, with no reflection at its front, absorbs 12.5 by direct transitions. With only the radiative loss of a perfect absorber with that gap, a film's efficiency would be 18.5%."]}, "run_times": {"this_property": ["Our DFT code, HSE06 single point with band energies (5 atoms, 243 k-points, bands at 4 k-points): 1.8 min on 16 vCPUs (Intel Xeon).", "Our DFT code, r²SCAN single point with independent-particle optics (5 atoms, 288 k-points, 47 bands, k·p interpolation between the k-points): 37 s on 4 vCPUs (Intel Xeon).", "Our DFT code, r²SCAN single point with independent-particle optics (5 atoms, 288 k-points, 1 k-point for the optics, 18 empty bands): 18 s on 4 vCPUs (Intel Xeon).", "Together these used 32 vCPU-minutes."]}}